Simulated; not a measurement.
{"formula": "AgCrPuO6", "space_group": "P-31c", "property": "Bader charges", "method": {"name": "r²SCAN+U (U = 1 eV on Cr and 1 eV on Pu), with Bader's analysis of the density", "program": "our DFT code", "known_error": "In our tests on over 100 crystals, our DFT code's and VASP's mean charges of an element differed by 0.01 e in the median, and by about 0.3 e at most, in perchlorates, where our DFT code's match a calculation with all the electrons."}, "notes": ["A Bader charge is not an oxidation state: in a salt it's usually smaller, and in an alloy it also counts how the atoms share the space.", "Our own script averages the atoms' charges, and gives any maximum of the density on a bond between two like atoms of a non-metal or metalloid to those atoms.", "Electrons between the atoms, as in an electride, count as an atom's unless the density has a maximum there.", "The values leave out spin–orbit coupling.", "The remaining notes are on the crystal's structure and ground state.", "r²SCAN+U can choose the wrong magnetic order, or give one to a crystal that really has none."], "caution": "The crystal's structure or ground state is in some doubt; see the notes after the results.", "values": {"mean_charges_e": {"Ag": 1.04, "Cr": 1.96, "Pu": 2.7, "O": -0.95}, "mean_basin_volumes_Å3": {"Ag": 15.6, "Cr": 7.2, "Pu": 13.4, "O": 12.7}}, "structure": {"cell": {"a": 5.241, "c": 9.451}, "sites": [["Ag", "2b", 0, 0, 0], ["Cr", "2c", "1/3", "2/3", 0.25], ["Pu", "2d", "2/3", "1/3", 0.25], ["O", "12i", 0.0119, 0.3695, 0.1387]], "relaxed_in": "r²SCAN+U (U = 1 eV on Cr and 1 eV on Pu)", "starting_structure": "a calculated one from the Alexandria database"}, "ground_state": {"method": "r²SCAN+U", "program": "our DFT code", "energy_above_hull_meV_per_atom": 208, "magnetic_order": "ferrimagnetic"}, "notes_on_the_results": {"notes": ["The remaining notes are on the crystal's structure and ground state.", "The ground state's moments on plutonium are the spins alone, without the orbital moments that spin–orbit coupling brings. The real moments on plutonium, and their order, may be quite different, or they may vanish.", "The crystal comes out as a metal with its U, which suits insulators: a U favours moments, and an order of charges or orbitals that would open a gap can be missed."]}, "run_times": {"this_property": ["Our DFT code, r²SCAN+U single point with Bader charges (18 atoms, 600 k-points, spin-polarised): 83 s on 16 vCPUs (Intel Xeon)."]}}